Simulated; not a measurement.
{"material": "amorphous C₅₇Si₃₂H₁₁ at 2.362 g/cm³", "family": "covalent amorphous films", "design": {"base": "C", "second": "Si", "second_percent": 32, "third": "H", "third_percent": 11, "fourth": null, "fourth_percent": 0, "packing": 90}, "nominal_atomic_percent": {"C": 57.0, "H": 11.0, "Si": 32.0}, "method": "One cell of this glass, which learned potentials quenched from the melt and DFT then relaxed. One cell's values scatter about the glass's. Springs hindered gas molecules from forming while it was hot, and where there is Si they also hinder any O from bonding to C or H. The density is an input. So fast a quench leaves far more dangling bonds than a real film has, and the composition may really crystallise or unmix. VASP then calculated the cells in r²SCAN+rVV10 at one k-point, without spin. A cell counts as relaxed if no force is over 0.15 eV/Å. A learned potential proposes how the ions follow a strain or a field, and directions in which it slides are pinned. That can leave one cell's modulus a fifth too high. The moduli are Voigt's averages, an upper bound. Neighbours are counted within 0.4 Å of the sum of their covalent radii but not across four-membered rings, and their means are over the atoms other than hydrogen. The mean bond length averages each kind of bond's median, and leaves out bonds to hydrogen. The formation energy is from the elements' crystals and molecules, whose runs had their own cutoff and k-meshes, with no correction. The electrons' responses are plain r²SCAN's. The spectrum is of independent electrons on a finer mesh, with the empty bands raised by HSE06's shift. The index is at 633 nm, from ε∞ in a finite field, with that spectrum's dispersion. A defect's absorption can pull a cell's index below √ε∞.", "check_against_measurements": {"summary": "Against measurements on deposited films, at their measured densities, this method's mean error, and its root-mean-square error in a change, were: Young's modulus 15% high and 31% (9 cases, and 4 with no value); index 31% high and 76% (10 cases, and 7 with no value); dielectric constant κ 4% low and 23% (13 cases, and 1 with no value). Over amorphous materials of all sorts, they were 1% high and 2% for 50 bond lengths, and 1% high and 13% for 53 coordination numbers. The index did no better than predicting no change. No formation energy or thermal conductivity was compared.", "properties": {"Young's modulus": {"bar": "missed, with an error in a change of 31%, against a bar of 22% and 143% for predicting no change", "least_change_taken_as_resolved": "37%"}, "dielectric constant κ": {"bar": "missed, with an error in a change of 23%, against a bar of 15% and 40% for predicting no change", "least_change_taken_as_resolved": "27%"}, "mean bond length": {"bar": "missed, with an error in a change of 2.7% among films, against a bar of 2% and 22% for predicting no change", "least_change_taken_as_resolved": "4%"}, "mean coordination number": {"bar": "missed, with an error in a change of 13% (15% among films), against a bar of 10% and 69% for predicting no change", "least_change_taken_as_resolved": "17%"}}, "failed": {"refractive index": "an error in a change of 76%, against a bar of 3.5% and 18% for predicting no change"}}, "atoms_in_the_cell": {"C": 62, "H": 12, "Si": 35}, "density_g_per_cm3": 2.362, "youngs_modulus_gpa": 169.2, "mean_coordination": 3.546, "mean_bond_length_angstrom": 1.801, "formation_energy_ev_per_atom": 0.329, "pressure_gpa": 0.227, "bulk_modulus_gpa": 99.82, "shear_modulus_gpa": 69.487, "failures": [], "structure_from_the_learned_potential": {"cubic_cell_side_angstrom": 10.694, "positions_angstrom": {"C": [[4.771, 6.063, 8.907], [1.161, 3.434, 4.379], [1.761, 5.872, 3.217], [0.409, 5.468, 6.048], [5.691, 8.322, 0.553], [7.653, 0.244, 2.588], [6.987, 10.186, 6.645], [5.636, 2.31, 5.551], [8.48, 3.751, 6.308], [1.462, 2.448, 1.14], [9.78, 8.644, 5.623], [5.85, 8.046, 6.805], [0.429, 8.233, 5.458], [7.024, 8.693, 6.66], [10.178, 4.66, 8.662], [1.762, 8.14, 1.225], [3.216, 7.111, 5.645], [3.208, 4.157, 6.67], [2.808, 10.513, 3.098], [7.43, 0.553, 0.205], [5.384, 1.522, 10.546], [0.823, 5.166, 0.477], [6.282, 3.057, 8.433], [10.576, 9.431, 0.704], [3.573, 9.509, 7.672], [5.888, 5.267, 6.176], [1.884, 6.874, 8.306], [0.242, 3.547, 8.795], [7.188, 4.433, 3.748], [0.971, 8.398, 4.17], [8.811, 6.211, 0.167], [4.655, 9.919, 4.725], [3.782, 0.089, 7.86], [0.562, 8.809, 1.746], [8.934, 10.276, 2.267], [7.854, 7.247, 0.007], [6.059, 7.117, 3.447], [4.225, 4.638, 3.874], [2.88, 1.075, 5.214], [6.806, 0.576, 1.471], [9.429, 10.185, 0.929], [9.335, 9.683, 4.724], [4.897, 9.007, 1.598], [7.474, 0.557, 3.951], [3.199, 3.731, 9.692], [0.177, 8.905, 3.095], [8.719, 0.175, 10.566], [7.153, 1.881, 8.869], [9.164, 0.571, 9.292], [6.626, 1.209, 9.96], [3.963, 1.365, 7.908], [5.484, 1.175, 1.212], [3.468, 0.05, 4.266], [0.044, 2.598, 1.824], [2.724, 3.061, 1.836], [0.662, 7.253, 9.103], [6.925, 7.583, 0.976], [9.672, 9.622, 3.341], [8.644, 5.13, 1.047], [3.771, 6.001, 1.079], [8.444, 1.48, 8.468], [7.177, 7.143, 2.374]], "H": [[7.84, 7.801, 9.767], [10.152, 0.264, 8.962], [1.925, 0.429, 2.923], [10.024, 1.98, 1.276], [6.438, 10.474, 7.547], [2.126, 1.602, 4.645], [7.989, 10.57, 6.782], [2.301, 0.515, 5.964], [6.628, 3.9, 9.052], [8.162, 7.486, 2.715], [1.628, 1.406, 0.867], [5.953, 8.991, 10.412]], "Si": [[1.384, 3.817, 6.205], [10.234, 4.419, 1.586], [10.487, 2.353, 3.697], [9.269, 2.101, 6.897], [2.54, 7.419, 3.925], [0.286, 5.125, 4.154], [6.594, 3.558, 6.641], [4.555, 2.495, 9.225], [2.969, 8.344, 8.959], [3.236, 5.122, 8.407], [2.509, 4.128, 3.34], [0.753, 2.108, 7.621], [4.241, 8.662, 6.177], [4.444, 7.101, 10.372], [1.422, 3.59, 10.295], [3.168, 9.061, 1.998], [5.598, 3.334, 3.949], [6.139, 0.44, 5.195], [1.947, 6.293, 1.439], [5.107, 8.661, 3.343], [1.45, 6.963, 6.487], [4.925, 5.787, 2.537], [4.519, 2.358, 2.152], [3.885, 2.296, 6.306], [10.387, 5.987, 9.908], [5.736, 6.411, 7.535], [8.485, 7.487, 6.317], [8.766, 3.844, 4.432], [3.834, 4.161, 0.685], [9.495, 5.239, 7.004], [7.159, 5.236, 2.083], [1.069, 8.685, 10.167], [6.918, 6.087, 4.825], [4.077, 5.368, 5.571], [9.093, 0.813, 4.899]]}}, "structure_relaxed_by_dft": {"cubic_cell_side_angstrom": 10.694, "positions_angstrom": {"C": [[4.75, 6.108, 8.875], [1.179, 3.42, 4.353], [1.803, 5.863, 3.202], [0.364, 5.442, 5.992], [5.697, 8.359, 0.53], [7.649, 0.268, 2.593], [6.985, 10.207, 6.637], [5.591, 2.319, 5.586], [8.425, 3.725, 6.303], [1.458, 2.441, 1.153], [9.819, 8.629, 5.648], [5.852, 8.051, 6.778], [0.45, 8.191, 5.43], [7.031, 8.713, 6.675], [10.189, 4.636, 8.647], [1.791, 8.152, 1.261], [3.228, 7.123, 5.622], [3.182, 4.177, 6.662], [2.812, 10.552, 3.086], [7.403, 0.473, 0.203], [5.349, 1.456, 10.558], [0.834, 5.166, 0.482], [6.294, 3.071, 8.481], [10.585, 9.426, 0.716], [3.51, 9.53, 7.643], [5.891, 5.265, 6.173], [1.907, 6.869, 8.279], [0.297, 3.532, 8.819], [7.191, 4.433, 3.736], [0.988, 8.383, 4.155], [8.817, 6.198, 0.151], [4.655, 9.954, 4.723], [3.766, 0.108, 7.856], [0.558, 8.8, 1.761], [8.934, 10.28, 2.292], [7.81, 7.201, 10.654], [6.053, 7.126, 3.442], [4.244, 4.634, 3.873], [2.846, 1.068, 5.224], [6.779, 0.49, 1.47], [9.422, 10.169, 0.953], [9.342, 9.669, 4.768], [4.94, 9.099, 1.594], [7.441, 0.727, 3.921], [3.222, 3.739, 9.69], [0.163, 8.87, 3.1], [8.705, 0.123, 10.574], [7.152, 1.867, 8.903], [9.162, 0.54, 9.306], [6.615, 1.182, 9.983], [3.964, 1.378, 7.913], [5.428, 1.073, 1.22], [3.458, 0.079, 4.264], [0.039, 2.608, 1.862], [2.744, 3.062, 1.813], [0.744, 7.238, 9.171], [6.903, 7.58, 0.926], [9.678, 9.609, 3.375], [8.664, 5.111, 1.024], [3.79, 6.02, 1.061], [8.44, 1.464, 8.492], [7.188, 7.146, 2.36]], "H": [[7.78, 7.72, 9.694], [10.158, 0.245, 8.976], [1.922, 0.458, 2.892], [10.001, 2.037, 1.274], [6.414, 10.502, 7.529], [2.056, 1.568, 4.682], [7.981, 10.602, 6.806], [2.321, 0.48, 5.994], [6.646, 3.916, 9.099], [8.103, 7.651, 2.7], [1.607, 1.378, 0.922], [5.95, 9.042, 10.391]], "Si": [[1.361, 3.803, 6.178], [10.249, 4.45, 1.63], [10.516, 2.295, 3.725], [9.249, 2.092, 6.903], [2.557, 7.427, 3.898], [0.301, 5.1, 4.084], [6.556, 3.558, 6.667], [4.568, 2.491, 9.232], [2.92, 8.36, 8.906], [3.255, 5.105, 8.389], [2.545, 4.109, 3.326], [0.733, 2.108, 7.597], [4.244, 8.687, 6.177], [4.434, 7.131, 10.36], [1.442, 3.576, 10.308], [3.188, 9.097, 2.008], [5.609, 3.312, 3.953], [6.134, 0.496, 5.184], [1.967, 6.289, 1.425], [5.167, 8.716, 3.371], [1.451, 6.918, 6.449], [4.95, 5.774, 2.523], [4.556, 2.406, 2.077], [3.833, 2.318, 6.31], [10.407, 5.948, 9.899], [5.772, 6.424, 7.523], [8.495, 7.507, 6.381], [8.713, 3.748, 4.445], [3.887, 4.177, 0.681], [9.475, 5.186, 7.011], [7.187, 5.272, 2.088], [1.111, 8.712, 10.217], [6.937, 6.066, 4.81], [4.093, 5.381, 5.563], [9.025, 0.792, 4.925]]}}, "run_times": ["melt and quenches on learned NEPs in LAMMPS, and an anneal on PET-MAD-S 1.6, 6 runs (107 to 110 atoms): 3,047 to 4,116 s each on 4 vCPUs (AMD EPYC, Intel Xeon).", "r²SCAN+rVV10 relaxation in VASP, 6 runs (107 to 110 atoms): 311 to 672 s each on 16 vCPUs (AMD EPYC, Intel Xeon).", "r²SCAN response to a field in VASP (109 atoms): 1,821 s on 16 vCPUs (AMD EPYC).", "r²SCAN+rVV10 force constants in VASP (109 atoms): 440 s on 16 vCPUs (Intel Xeon).", "r²SCAN+rVV10 elastic constants in VASP, 6 runs (107 to 110 atoms): 717 to 1,628 s each on 16 vCPUs (AMD EPYC).", "HSE06 levels in VASP, 4 runs (107 to 109 atoms): 78 to 796 s each on 16 vCPUs (AMD EPYC, Intel Xeon).", "r²SCAN optical spectrum in VASP, 4 runs (107 to 109 atoms): 407 to 624 s each on 16 vCPUs (AMD EPYC).", "r²SCAN response to a field in VASP, with no result, 3 runs: 38 to 58 s each on 16 vCPUs (AMD EPYC, Intel Xeon)."]}